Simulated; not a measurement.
{"formula": "Ba2SrRe2N6", "space_group": "C2/m", "property": "band gap", "method": {"name": "HSE06, without phonons or spin–orbit coupling, but for the values that name the coupling", "program": "dft", "known_error": "In our tests on 150 semiconductors to which it gave 1 to 4 eV, HSE06 missed the measured gap by 0.3 eV on average, and was up to about 1 eV too narrow in ionic ones."}, "notes": ["HSE06's band edges were sought on its k-mesh, at points where the ground state's bands lie at or near their edges, and where its own levels pointed to a narrower gap. So a place that symmetry doesn't fix is usually taken from those bands, and is only rough.", "The change that spin–orbit coupling makes to the gap is from HSE06 made self-consistent with it.", "Coordinates of k are in the reciprocal axes of the conventional cell."], "values": {"band_gap_eV": 2.84, "gap_type": "indirect", "valence_top_at": "zone-boundary point k = (0, 0, 0.5)", "conduction_bottom_at": "near k = (0, 0.57, 0)", "least_direct_gap_eV": 3.08, "least_direct_gap_at": "near k = (0, 0.69, 0)", "band_gap_with_spin_orbit_eV": 2.8, "least_direct_gap_with_spin_orbit_eV": 3.04}, "structure": {"cell": {"a": 10.943, "b": 6.276, "c": 7.351, "beta": 122.05}, "sites": [["Ba", "4i", 0.2104, 0, 0.691], ["Sr", "2a", 0, 0, 0], ["Re", "4i", 0.4705, 0, 0.3008], ["N", "4i", 0.28, 0, 0.1308], ["N", "8j", 0.0607, 0.2659, 0.299]], "relaxed_in": "r²SCAN", "starting_structure": "a calculated one from the Alexandria database"}, "ground_state": {"method": "r²SCAN", "program": "dft", "energy_above_hull_meV_per_atom": 0, "band_gap_eV": 1.98, "band_gap_with_spin_orbit_eV": 1.95, "magnetic_order": "none"}, "run_times": {"this_property": ["HSE06 single point with band energies, 2 runs (11 atoms): 9 s (45 k-points, bands at 8 k-points) and 23 s (3×3×3 k-mesh, bands at 3 k-points) on 16 vCPUs.", "HSE06+SOC single point with band energies (11 atoms, 3×3×3 k-mesh, bands at 3 k-points): 54 s on 16 vCPUs (AMD EPYC).", "Together these used 23 vCPU-minutes."]}}